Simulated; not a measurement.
{"material": "amorphous Ge₃₉Sb₁₀Te₅₁", "family": "selector and phase-change alloys", "design": {"base": "Te", "second": "Ge", "second_percent": 39, "third": "Sb", "third_percent": 10, "fourth": null, "fourth_percent": 0}, "nominal_atomic_percent": {"Ge": 39.0, "Sb": 10.0, "Te": 51.0}, "method": "One cell of this glass, which learned potentials quenched from the melt and DFT then relaxed. One cell's values scatter about the glass's. The melts were cooled under a load, which was chosen to bring six trial glasses near their measured densities. So fast a quench leaves more disorder than a real glass has, and the composition may really crystallise or unmix. VASP then calculated the cells in r²SCAN+rVV10 at one k-point, without spin. A cell counts as relaxed if no force is over 0.15 eV/Å. A learned potential proposes how the ions follow a strain or a field, and directions in which it slides are pinned. That can leave one cell's modulus a fifth too high. The moduli are Voigt's averages, an upper bound. Neighbours are counted within 0.4 Å of the sum of their covalent radii but not across four-membered rings, and their means are over the atoms. The mean bond length averages each kind of bond's median. The formation energy is from the elements' crystals and molecules, whose runs had their own cutoff and k-meshes, with no correction. The electrons' responses are plain r²SCAN's. The spectrum is of independent electrons on a finer mesh, with the empty bands raised by HSE06's shift. Tauc's line is fitted where α is 100,000 to 400,000 per cm. The index is at 1550 nm, from that spectrum alone. The index leaves out the defects' absorption, below the Tauc gap or under 0.25 eV in r²SCAN. A nearly gapless cell's index can be a fifth from the others'.", "check_against_measurements": {"summary": "Against measurements on chalcogenide films and glasses, this method's mean error, and its root-mean-square error in a change, were: density 3% low and 4% (32 cases, and 1 with no value); Young's modulus 14% low and 20% (32 cases); index 7% high and 11% (18 cases); dielectric constant κ 4% high and 24% (8 cases, and 2 with no value); Tauc gap 22% low and 29% (27 cases). Over amorphous materials of all sorts, they were 1% high and 2% for 50 bond lengths, and 1% high and 13% for 53 coordination numbers. Between like materials the Tauc gap did no better than predicting no change. There were too few cases to judge dielectric constant κ. No formation energy or thermal conductivity was compared.", "properties": {"density": {"bar": "met", "least_change_taken_as_resolved": "10%"}, "Young's modulus": {"bar": "missed, with an error in a change of 20%, against a bar of 13% and 44% for predicting no change", "least_change_taken_as_resolved": "22%"}, "refractive index": {"bar": "missed, with an error in a change of 11%, against a bar of 3.5% and 22% for predicting no change", "least_change_taken_as_resolved": "13%"}, "mean bond length": {"bar": "missed, with an error in a change of 2.7% among films, against a bar of 2% and 22% for predicting no change", "least_change_taken_as_resolved": "4%"}, "mean coordination number": {"bar": "missed, with an error in a change of 13% (15% among films), against a bar of 10% and 69% for predicting no change", "least_change_taken_as_resolved": "17%"}}, "failed": {"Tauc gap, between like materials": "an error in a change of 29%, against a bar of 9% and 24% for predicting no change"}}, "atoms_in_the_cell": {"Ge": 39, "Sb": 10, "Te": 51}, "density_g_per_cm3": 5.71, "youngs_modulus_gpa": 31.076, "mean_coordination": 3.0, "mean_bond_length_angstrom": 2.801, "formation_energy_ev_per_atom": 0.055, "refractive_index": 5.37, "tauc_gap_ev": 0.456, "bulk_modulus_gpa": 22.827, "shear_modulus_gpa": 12.205, "hse06_gap_between_levels_at_gamma_ev": 0.738, "failures": ["It gave no response to a field. Its Born charges missed their sum rule by over 0.1 e an atom, as a stalled run's can, and it is left out."], "structure_from_the_learned_potential": {"cubic_cell_side_angstrom": 14.405, "positions_angstrom": {"Ge": [[13.079, 4.495, 5.325], [11.759, 11.912, 8.976], [12.344, 0.955, 11.527], [2.403, 8.41, 12.578], [11.842, 8.387, 10.196], [12.054, 4.675, 8.881], [4.563, 2.444, 6.673], [9.864, 10.81, 2.439], [12.517, 4.797, 11.832], [1.169, 7.962, 2.324], [0.61, 13.261, 6.045], [4.522, 10.553, 7.577], [4.949, 6.456, 8.742], [11.605, 1.237, 7.509], [6.814, 10.276, 8.451], [3.035, 2.116, 2.842], [7.274, 0.881, 4.027], [13.129, 8.347, 13.99], [7.846, 4.481, 5.589], [5.721, 0.635, 14.165], [3.578, 8.406, 1.84], [0.668, 9.918, 8.234], [9.329, 13.102, 3.323], [4.095, 11.529, 10.918], [8.684, 6.748, 8.442], [13.832, 4.78, 1.337], [12.041, 8.217, 6.476], [3.88, 13.365, 5.238], [7.924, 1.602, 8.671], [3.859, 7.694, 5.803], [0.883, 5.731, 5.163], [7.88, 12.366, 12.633], [8.285, 9.358, 1.149], [10.883, 12.397, 5.271], [12.936, 9.762, 11.909], [7.507, 7.893, 3.505], [7.56, 11.385, 6.191], [4.426, 10.536, 0.87], [10.483, 6.506, 0.783]], "Sb": [[13.569, 2.622, 3.273], [5.283, 3.452, 11.353], [1.292, 14.29, 11.175], [6.277, 4.456, 1.202], [11.498, 11.621, 13.234], [8.914, 2.8, 12.722], [10.699, 2.599, 2.628], [1.703, 3.996, 9.525], [2.69, 12.633, 1.027], [13.587, 13.12, 2.372]], "Te": [[4.874, 9.727, 12.79], [3.516, 5.81, 10.984], [2.977, 5.078, 6.676], [12.436, 10.427, 2.409], [13.825, 3.046, 7.471], [3.647, 13.519, 12.681], [12.854, 0.137, 4.824], [4.082, 2.8, 13.887], [7.855, 2.065, 0.931], [6.213, 0.034, 6.405], [2.98, 12.634, 7.817], [6.64, 12.279, 10.144], [0.566, 2.565, 11.881], [0.603, 10.855, 10.748], [2.299, 1.335, 5.344], [13.286, 14.21, 9.162], [4.682, 14.287, 2.281], [12.429, 6.572, 2.708], [5.08, 10.451, 5.027], [5.785, 3.329, 4.096], [9.522, 1.974, 5.191], [10.496, 6.548, 11.375], [6.852, 8.09, 10.033], [10.373, 2.616, 9.59], [10.888, 5.591, 6.499], [1.135, 8.357, 5.078], [10.806, 14.361, 1.483], [7.033, 7.183, 6.227], [13.799, 13.638, 13.235], [3.138, 8.595, 8.559], [0.94, 9.871, 0.063], [1.502, 11.857, 3.821], [6.794, 4.001, 8.206], [9.577, 9.877, 4.941], [10.183, 13.249, 11.364], [3.438, 1.793, 9.32], [7.35, 5.179, 12.769], [11.315, 4.018, 14.201], [9.032, 9.901, 12.946], [8.672, 5.528, 2.68], [10.186, 9.165, 8.305], [0.895, 1.241, 1.376], [7.002, 1.039, 11.24], [5.016, 6.813, 3.311], [13.79, 7.489, 8.629], [13.105, 11.193, 6.53], [0.077, 6.115, 13.221], [3.603, 6.69, 14.32], [6.715, 11.455, 1.675], [9.785, 13.173, 7.551], [1.82, 5.154, 2.749]]}}, "structure_relaxed_by_dft": {"cubic_cell_side_angstrom": 14.534, "positions_angstrom": {"Ge": [[12.982, 4.531, 5.208], [11.866, 12.155, 9.194], [12.584, 1.068, 11.598], [2.39, 8.28, 12.78], [12.021, 8.432, 10.288], [12.246, 4.687, 8.883], [4.46, 2.454, 6.776], [9.963, 10.93, 2.549], [12.556, 4.718, 11.864], [1.773, 8.24, 2.464], [0.612, 13.371, 6.112], [4.559, 10.622, 7.665], [5.026, 6.484, 8.742], [11.624, 1.263, 7.565], [6.901, 10.315, 8.508], [3.14, 2.12, 2.842], [7.245, 1.024, 4.253], [13.072, 8.226, 14.069], [7.942, 4.565, 5.847], [5.762, 0.645, 14.194], [4.122, 8.527, 1.76], [0.663, 10.063, 8.381], [9.362, 13.265, 3.362], [4.22, 11.498, 10.973], [8.841, 6.852, 8.551], [13.864, 4.853, 1.203], [12.054, 8.383, 6.637], [3.937, 13.434, 5.28], [7.972, 1.682, 8.751], [3.384, 7.775, 5.79], [0.625, 5.825, 4.965], [8.001, 12.43, 12.745], [8.387, 9.429, 1.186], [10.889, 12.528, 5.427], [13.085, 9.82, 12.023], [7.745, 7.936, 3.599], [7.487, 11.521, 6.21], [4.594, 10.754, 0.73], [10.462, 6.566, 0.762]], "Sb": [[13.745, 2.608, 3.203], [5.311, 3.514, 11.505], [1.303, 14.279, 11.144], [6.432, 4.469, 1.431], [11.68, 11.708, 13.348], [8.925, 2.708, 12.879], [10.852, 2.492, 2.586], [1.586, 4.028, 9.545], [2.701, 12.812, 0.872], [13.731, 13.193, 2.405]], "Te": [[4.9, 9.678, 12.856], [3.598, 5.881, 11.048], [2.626, 5.198, 6.58], [12.565, 10.585, 2.741], [13.951, 3.13, 7.362], [3.73, 13.566, 12.716], [13.053, 0.157, 4.764], [4.074, 2.753, 13.97], [7.888, 1.964, 0.996], [6.173, 0.227, 6.709], [3.0, 12.713, 7.841], [6.753, 12.304, 10.268], [0.632, 2.465, 11.9], [0.729, 10.867, 10.965], [2.374, 1.259, 5.364], [13.466, 14.42, 9.2], [4.701, 14.41, 2.206], [12.496, 6.68, 2.589], [5.172, 10.455, 5.097], [5.867, 3.485, 4.246], [9.676, 1.908, 5.231], [10.653, 6.602, 11.501], [6.801, 8.134, 10.089], [10.511, 2.672, 9.65], [10.908, 5.709, 6.652], [0.708, 8.51, 4.938], [10.941, 14.368, 1.477], [7.178, 7.233, 6.319], [13.977, 13.741, 13.28], [3.054, 8.612, 8.409], [0.806, 9.549, 0.344], [1.635, 12.02, 3.896], [6.884, 4.174, 8.43], [9.583, 10.084, 5.126], [10.306, 13.474, 11.618], [3.357, 1.844, 9.315], [7.438, 5.128, 12.859], [11.311, 4.096, 14.32], [9.193, 9.972, 13.088], [8.845, 5.508, 2.77], [10.262, 9.342, 8.536], [1.009, 1.282, 1.337], [7.056, 1.018, 11.368], [5.294, 6.861, 3.366], [13.931, 7.548, 8.671], [13.134, 11.386, 6.685], [0.023, 6.098, 13.245], [3.752, 6.673, 14.504], [6.871, 11.605, 1.679], [9.869, 13.43, 7.762], [1.782, 5.573, 2.509]]}}, "run_times": ["melt and quench on a learned NEP in LAMMPS, and an anneal on PET-MAD-S 1.6, 6 runs (100 atoms): 654 to 858 s each on 4 vCPUs (Intel Xeon).", "r²SCAN+rVV10 relaxation in VASP, 6 runs (100 atoms): 600 to 2,120 s each on 16 vCPUs (AMD EPYC, Intel Xeon).", "r²SCAN response to a field in VASP, with no result, 2 runs: 111 to 114 s each on 16 vCPUs (AMD EPYC).", "r²SCAN+rVV10 elastic constants in VASP, 6 runs (100 atoms): 810 to 2,460 s each on 16 vCPUs (AMD EPYC, Intel Xeon).", "HSE06 levels in VASP, 4 runs (100 atoms): 168 to 253 s each on 16 vCPUs (AMD EPYC, Intel Xeon).", "r²SCAN optical spectrum in VASP, 4 runs (100 atoms): 637 to 896 s each on 16 vCPUs (AMD EPYC, Intel Xeon).", "r²SCAN response to a field in VASP, 2 runs (100 atoms): 4,024 to 6,341 s each on 16 vCPUs (AMD EPYC).", "r²SCAN+rVV10 force constants in VASP (100 atoms): 572 s on 16 vCPUs (Intel Xeon)."]}